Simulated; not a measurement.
{"formula": "MnCr2IrO8", "space_group": "Cmmm", "property": "magnetocrystalline anisotropy and orbital moments", "method": {"name": "r²SCAN with spin–orbit coupling, by second variation with a local stand-in for r²SCAN's exchange–correlation kernel in the spins' response", "program": "dft", "known_error": "On 20 ferromagnetic metals in our tests, given their measured structures and orders, it had the measured easy direction for 15 and the anisotropy constant within a factor of two for 10, but another order can reverse its sign."}, "notes": ["These values belong to the calculated collinear order, which may well not be the real one, and another order would have others.", "The finest k-mesh has 3,360 points, with 75 empty bands and a smearing of 0.1 eV.", "In the calculated order, spins are parallel out to 2.92 Å, and opposed in all of the Ir–Mn pairs at 2.97 Å and in none of the Cr–Cr pairs at 3.03 Å. The real crystal's pattern can be another.", "An element's sites are numbered as they come in the structure.", "The remaining notes are on the crystal's structure and ground state.", "The magnetic orders were compared without spin–orbit coupling, which is strong on Ir, and can change which is lowest.", "r²SCAN+U can choose the wrong magnetic order, or give one to a crystal that really has none."], "caution": "The crystal's structure or ground state is in some doubt; see the notes after the results.", "structure": {"cell": {"a": 6.286, "b": 6.317, "c": 5.942}, "sites": [["Mn", "2a", 0, 0, 0], ["Cr", "4l", 0, 0.5, 0.2454], ["Ir", "2d", 0, 0, 0.5], ["O", "4g", 0.3035, 0, 0], ["O", "4h", 0.3072, 0, 0.5], ["O", "8n", 0, 0.1948, 0.2434]], "relaxed_in": "r²SCAN+U (U = 1.7 eV on Mn and 1 eV on Cr)", "starting_structure": "a calculated one from the Alexandria database"}, "values": {"anisotropy_constant_MJ_per_m3": null}, "ground_state": {"method": "r²SCAN+U", "program": "dft", "energy_above_hull_meV_per_atom": 5, "magnetic_order": "ferrimagnetic", "kind_of_order_is_decided_in_this_method": false}, "notes_on_the_results": {"notes": ["None of the figures below is given as a value, since it is an oxide or a halide that comes out as a metal, which is often false and then spoils the anisotropy.", "Spin–orbit coupling is added to the collinear state by second variation. In r²SCAN the spin moments within atomic spheres are Mn 2.58, Cr 1.95, Ir −0.59, O1 −0.05, O2 −0.14, O3 −0.10 μB. This calculation leaves out the U, so its moments and gap differ from the ground state's. The net spin moment gives μ₀M = 0.59 T. The magnetic atoms are taken to be those of Mn, Cr and Ir.", "The easiest direction comes out as b. Spins along c cost 1.27 meV per magnetic atom more, and along a, the hardest, 10.10. The barrier between the first two is K = 6.88 MJ/m³, to within about 0.11 from the k-points and their smearing.", "Orbital moments within atomic spheres, in second variation, with the spins along b and then along c, and positive where parallel to the atom's spin: Mn −0.031 and −0.014; Cr −0.033 and −0.043; Ir 0.030 and 0.033; O2 0.007 and 0.017; O3 0.013 and 0.008 μB.", "The remaining notes are on the crystal's structure and ground state.", "The magnetic order is undecided, since the lowest states are too close to rank with confidence.", "The crystal comes out as a metal with its U, which suits insulators: a U favours moments, and an order of charges or orbitals that would open a gap can be missed."]}, "run_times": {"this_property": ["r²SCAN single point with force-theorem magnetic anisotropy, 2 runs (12 atoms, 420 k-points, spin-polarised): 44 s and 99 s (3,360-point k-mesh for the non-self-consistent bands) on 16 vCPUs (AMD EPYC).", "pymatgen, Ewald sums of magnetic dipoles: 1 s on 4 vCPUs (Intel Xeon).", "Together these used 38 vCPU-minutes."]}}